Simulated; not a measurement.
{"formula": "Au2SCl2", "space_group": "P-1", "property": "spin–orbit splittings at the band edges", "method": {"name": "r²SCAN with spin–orbit coupling", "program": "dft", "known_error": "In our tests on 11 semiconductors with no atom heavier than tellurium, r²SCAN's split-off energies were typically 5% under the measured ones (in Carrier and Wei, arXiv:cond-mat/0403409), while its gaps are usually too narrow, and its spin splittings have had only one test against measurement (Sakano et al., arXiv:1205.3005)."}, "notes": ["The bands, and so the gap, were made self-consistent with spin–orbit coupling, with no atom moved.", "The crystal has an inversion, which with time reversal keeps every level twofold, so no band's spins are split.", "Coordinates of k are in the reciprocal axes of the conventional cell."], "caution": "The crystal's structure or ground state is in some doubt; see the notes after the results.", "values": {"r²SCAN_gap_without_the_coupling_eV": 0.25, "r²SCAN_gap_with_the_coupling_eV": 0.27, "valence_top_at": "zone-boundary point k = (0, 0, 0.5)", "conduction_bottom_at": "near k = (−0.24, 0.34, 0.35)", "valence_spin_splitting_meV": 0, "valence_spin_splitting_coefficient_α_eV_Å": 0, "conduction_spin_splitting_meV": 0, "conduction_spin_splitting_coefficient_α_eV_Å": 0}, "structure": {"cell": {"a": 3.554, "b": 7.143, "c": 9.097, "alpha": 83.76, "beta": 78.68, "gamma": 79.69}, "sites": [["Au", "2i", 0.0806, 0.3658, 0.3312], ["Au", "2i", 0.2347, 0.7427, 0.9946], ["S", "2i", 0.4037, 0.5061, 0.8274], ["Cl", "2i", 0.0622, 0.9616, 0.1816], ["Cl", "2i", 0.4242, 0.7637, 0.5023]], "relaxed_in": "r²SCAN+rVV10", "starting_structure": "a calculated one from the Alexandria database"}, "ground_state": {"method": "r²SCAN+rVV10", "program": "dft", "energy_above_hull_meV_per_atom": 0, "magnetic_order": "none"}, "notes_on_the_results": {"notes": ["Without the coupling, neither edge is a threefold level that lies clear of the other bands, so no split-off energy is given.", "The remaining notes are on the crystal's structure and ground state.", "In r²SCAN+rVV10, a gap as narrow as this crystal's is often half the real one, or less."]}, "run_times": {"this_property": ["r²SCAN single point (10 atoms, 48 k-points): 17 s on 4 vCPUs (Intel Xeon).", "r²SCAN single point (10 atoms, 198 k-points): 10 s on 16 vCPUs (AMD EPYC).", "r²SCAN single point with band energies, 3 runs (10 atoms, 108 k-points): from 8 s (bands at 97 k-points) to 29 s (bands at 321 k-points) on 16 vCPUs, summing to 47 s.", "r²SCAN+SOC single point with band energies (10 atoms, 80 k-points, with a search for the band edges over many further k-points): 27 s on 16 vCPUs (Intel Xeon).", "Together these used 24 vCPU-minutes."]}}